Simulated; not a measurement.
{"formula": "La10Y9S27", "space_group": "C2/m", "property": "electric field gradients and quadrupole couplings", "method": {"name": "r²SCAN", "program": "dft", "known_error": "In our tests on 74 crystals, 83 quadrupole couplings of various elements lay typically 10% from the measured ones, and within 25% four times in five, though small ones can be far off."}, "notes": ["The gradients are for atoms at rest. Vzz is the tensor's principal value of largest size. A coupling is the size of eQVzz/h, for the isotope's tabulated quadrupole moment Q (Stone, IAEA, INDC(NDS)-0833, 2021). A site's number counts its element's sites in the structure's order."], "caution": "Some of these results are doubtful; see the notes after them.", "structure": {"cell": {"a": 29.973, "b": 3.964, "c": 21.979, "beta": 122.19}, "sites": [["La", "4i", 0.0434, 0, 0.6934], ["La", "4i", 0.1159, 0, 0.3909], ["La", "4i", 0.129, 0, 0.2099], ["La", "4i", 0.1813, 0, 0.8968], ["La", "4i", 0.1993, 0, 0.7199], ["Y", "2a", 0, 0, 0], ["Y", "4i", 0.1798, 0, 0.076], ["Y", "4i", 0.2477, 0, 0.5869], ["Y", "4i", 0.4264, 0, 0.4716], ["Y", "4i", 0.4737, 0, 0.1405], ["S", "2c", 0, 0, 0.5], ["S", "4i", 0.0261, 0, 0.2356], ["S", "4i", 0.0753, 0, 0.9634], ["S", "4i", 0.1409, 0, 0.5529], ["S", "4i", 0.2466, 0, 0.3198], ["S", "4i", 0.2846, 0, 0.1693], ["S", "4i", 0.2994, 0, 0.9933], ["S", "4i", 0.3016, 0, 0.5159], ["S", "4i", 0.3221, 0, 0.8404], ["S", "4i", 0.356, 0, 0.6855], ["S", "4i", 0.3929, 0, 0.3318], ["S", "4i", 0.4053, 0, 0.1859], ["S", "4i", 0.4517, 0, 0.8977], ["S", "4i", 0.4591, 0, 0.6149]], "relaxed_in": "r²SCAN", "starting_structure": "a guess, made by putting other elements into another crystal's structure, and relaxing or resizing it with learned potentials"}, "values": {"sites": {"La1": {"Vzz_1e21_V_per_m2": 8.99, "asymmetry": 0.77, "Vzz_axis": "at 74° to its shortest bond (to S)", "isotope": "139La", "quadrupole_coupling_size_MHz": 44.8, "highest_NQR_line_MHz": 8.99}, "La2": {"Vzz_1e21_V_per_m2": 4.62, "asymmetry": 0.61, "Vzz_axis": "at 51° to its shortest bond (to S)", "isotope": "139La", "quadrupole_coupling_size_MHz": 23.0, "highest_NQR_line_MHz": 4.74}, "La3": {"Vzz_1e21_V_per_m2": -6.19, "asymmetry": 0.72, "Vzz_axis": "along b", "isotope": "139La", "quadrupole_coupling_size_MHz": 30.8, "highest_NQR_line_MHz": 6.24}, "La4": {"Vzz_1e21_V_per_m2": -7.86, "asymmetry": 0.71, "Vzz_axis": "along b", "isotope": "139La", "quadrupole_coupling_size_MHz": 39.1, "highest_NQR_line_MHz": 7.94}, "La5": {"Vzz_1e21_V_per_m2": 4.31, "asymmetry": 0.36, "Vzz_axis": "towards a neighbouring S", "isotope": "139La", "quadrupole_coupling_size_MHz": 21.5, "highest_NQR_line_MHz": 4.54}, "Y1": {"Vzz_1e21_V_per_m2": 1.64, "asymmetry": 0.33}, "Y2": {"Vzz_1e21_V_per_m2": 1.73, "asymmetry": 0.69}, "Y3": {"Vzz_1e21_V_per_m2": 2.71, "asymmetry": 0.8}, "Y4": {"Vzz_1e21_V_per_m2": 1.39, "asymmetry": 0.93}, "Y5": {"Vzz_1e21_V_per_m2": 1.96, "asymmetry": 0.36}, "S1": {"Vzz_1e21_V_per_m2": -1.23, "asymmetry": 0.34, "isotope": "33S", "quadrupole_coupling_size_MHz": 2.06, "highest_NQR_line_MHz": 1.05}, "S2": {"Vzz_1e21_V_per_m2": -3.61, "asymmetry": 0.77, "isotope": "33S", "quadrupole_coupling_size_MHz": 6.06, "highest_NQR_line_MHz": 3.32}, "S3": {"Vzz_1e21_V_per_m2": -1.71, "asymmetry": 0.47, "isotope": "33S", "quadrupole_coupling_size_MHz": 2.87, "highest_NQR_line_MHz": 1.49}, "S4": {"Vzz_1e21_V_per_m2": -3.4, "asymmetry": 0.68, "isotope": "33S", "quadrupole_coupling_size_MHz": 5.71, "highest_NQR_line_MHz": 3.07}, "S5": {"Vzz_1e21_V_per_m2": -2.33, "asymmetry": 0.06, "isotope": "33S", "quadrupole_coupling_size_MHz": 3.91, "highest_NQR_line_MHz": 1.95}, "S6": {"Vzz_1e21_V_per_m2": -3.65, "asymmetry": 0.13, "isotope": "33S", "quadrupole_coupling_size_MHz": 6.13, "highest_NQR_line_MHz": 3.07}, "S7": {"Vzz_1e21_V_per_m2": -1.43, "asymmetry": 0.71, "isotope": "33S", "quadrupole_coupling_size_MHz": 2.4, "highest_NQR_line_MHz": 1.29}, "S8": {"Vzz_1e21_V_per_m2": -2.73, "asymmetry": 0.39, "isotope": "33S", "quadrupole_coupling_size_MHz": 4.58, "highest_NQR_line_MHz": 2.35}, "S9": {"Vzz_1e21_V_per_m2": -1.28, "asymmetry": 0.63, "isotope": "33S", "quadrupole_coupling_size_MHz": 2.14, "highest_NQR_line_MHz": 1.14}, "S10": {"Vzz_1e21_V_per_m2": -2.07, "asymmetry": 0.77, "isotope": "33S", "quadrupole_coupling_size_MHz": 3.47, "highest_NQR_line_MHz": 1.9}, "S11": {"Vzz_1e21_V_per_m2": -4.21, "asymmetry": 0.26, "isotope": "33S", "quadrupole_coupling_size_MHz": 7.07, "highest_NQR_line_MHz": 3.57}, "S12": {"Vzz_1e21_V_per_m2": -2.94, "asymmetry": 0.14, "isotope": "33S", "quadrupole_coupling_size_MHz": 4.93, "highest_NQR_line_MHz": 2.47}, "S13": {"Vzz_1e21_V_per_m2": -2.52, "asymmetry": 0.18, "isotope": "33S", "quadrupole_coupling_size_MHz": 4.23, "highest_NQR_line_MHz": 2.13}, "S14": {"Vzz_1e21_V_per_m2": -2.27, "asymmetry": 0.17, "isotope": "33S", "quadrupole_coupling_size_MHz": 3.81, "highest_NQR_line_MHz": 1.91}}}, "ground_state": {"method": "r²SCAN", "program": "dft", "energy_above_hull_meV_per_atom": 0, "magnetic_order": "none"}, "notes_on_the_results": {"notes": ["At Y1, Y2, Y3, Y4, Y5, S1, S2, S3, S4, S5, S6, S7, S8, S9, S10, S11, S12, S13 and S14, a coarser mesh of k-points may change the gradient by up to a quarter, or by 0.04 × 10²¹ V/m² where it is small.", "Where the asymmetry is near 1, Vzz's sign and axis say little.", "The remaining notes are on the crystal's structure and ground state.", "The ground state's Fermi level lies about 1.1 eV above a gap of about 1.0 eV, with 3 electrons between them for every 46 atoms."]}, "run_times": {"this_property": ["r²SCAN single point with electric field gradients, 2 runs (46 atoms): 80 s (90 k-points) and 83 s (135 k-points) on 16 vCPUs (Intel Xeon)."]}}